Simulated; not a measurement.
{"formula": "TiCl2", "space_group": "P-3m1", "property": "relaxed structure and ground state", "method": {"name": "rVV10", "program": "VASP 6.6.1", "in_general": "The crystal is relaxed with density functional theory in VASP, a plane-wave PAW code, using rVV10, a nonlocal van der Waals functional, with spin. DFT starts from a learned potential's guess (PET-MAD or PET-OMat) where that lies near the starting structure, and from the starting structure too where the guess goes far. A few collinear magnetic orders are tried wherever a moment survives, and the relaxation keeps the starting symmetry unless such an order lowers it. All this is at 0 K, for perfectly ordered crystals, without zero-point energy, spin–orbit coupling or a Hubbard U. VASP gives the energies, forces and stresses, and our own optimiser moves the atoms and the cell, with the stress corrected for the finite cutoff.", "caveats": ["The ground state's runs didn't search the filling of the open d or f shell, so a state of lower energy, perhaps with a gap, may have been missed."]}, "caution": "Some of these results are doubtful; see the notes after them.", "structure": {"cell": {"a": 3.465, "c": 6.046}, "sites": [["Ti", "1a", 0, 0, 0], ["Cl", "2d", "1/3", "2/3", 0.2531]], "relaxed_in": "rVV10", "starting_structure": "a calculated one from the Materials Project", "before_relaxation": {"space_group": "P-3m1", "cell": {"a": 3.527, "c": 6.824}, "sites": [["Ti", "1a", 0, 0, 0], ["Cl", "2d", "1/3", "2/3", 0.2195]]}}, "values": {"volume_Å3_per_atom": 20.96, "density_g_per_cm3": 3.14, "formation_energy_eV_per_atom": -1.634, "band_gap_eV": 0.0, "magnetic_order": "antiferromagnetic", "net_spin_moment_μB_per_formula_unit": 0.0, "largest_atomic_spin_moment_μB": 1.21}, "measured": ["Measured at an unlisted temperature: a = 3.561 Å and c = 5.875 Å (Wyckoff, Crystal Structures, volume 1, 1963; COD 9009121). The relaxed volume is 2.6% smaller. Only the cell is compared, since that entry's coordinates are uncertain."], "notes_on_the_results": {"notes": ["Relaxed TiCl₂: space group P-3m1, 3 atoms in the primitive cell, 20.96 Å³ per atom, 3.14 g/cm³", "Neighbours: Ti has 6 Cl at 2.52 Å [TiCl₆ octahedron, angles 87 to 93°]. Cl has 3 Ti at 2.52 Å. The shortest Ti–Ti distance is 3.47 Å.", "The strongest bonds, judged by their lengths, form layers, and the shortest contact between those is Cl–Cl at 3.59 Å.", "DFT ends in this structure both from the starting structure and from a learned potential's guess.", "Formation energy: −1.634 eV per atom, from hcp Ti (space group P6_3/mmc) and Cl₂ molecules.", "Magnetism: antiferromagnetic, with no net moment. Spins are opposed in 2/3 of the Ti–Ti pairs at 3.47 Å. The spins form (110) layers 1.7 Å apart, two up and two down. The moments within atomic spheres, whose radii are about 0.4 of each atom's shortest bond and so grow with it, are Ti ±1.21 μB.", "This is the lowest state found from 16 collinear starts. On one structure close to the final one, rougher runs with fewer k-points give the states these energies in meV per Ti, by the share of Ti–Ti pairs that are opposed: this order (2/3 at 3.50 Å, none at 5.96 Å and 1/3 at 6.06 Å), −79; 2/3 at 3.50 Å, none at 5.96 Å and 2/3 at 6.06 Å, −69; 2/3 at 3.50 Å, all at 5.96 Å and 2/3 at 6.06 Å, −69; none at 3.50 Å, all at 5.96 Å and none at 6.06 Å, −0.4; parallel (0.9 μB on Ti), 0. With each relaxed and with the full k-points, this state lies 76 meV per Ti below parallel spins.", "By our own fit to the orders' energies, the Ti–Ti pairs at 3.50 Å favour opposed spins, yet this order has 1/3 of them parallel. So a non-collinear order, which this search leaves out, is likely to be lower on the undistorted crystal, although this order's distortion can make up for that.", "This order strains the crystal by up to 1.7% and shifts atoms by up to 0.09 Å, which is averaged out in the structure above. Before that averaging, Ti has 6 Cl (2 at 2.50, 2 at 2.51 and 2 at 2.55 Å).", "Band gap (rVV10): none, so it is a metal. The density of states at the Fermi level, averaged over about 0.1 eV, is 0.44 per eV per atom."]}, "run_times": {"this_calculation": ["VASP, rVV10 single point, 24 runs (light settings): from 9 s (3 atoms, 243 k-points) to 4.8 min (12 atoms, 128 k-points, spin-polarised) on 16 vCPUs, summing to 33 min.", "The learned potential PET-OMat, finite-difference Hessian to precondition DFT's relaxation, 16 runs: from 5 s to 12 s (both of those: 3 atoms) on 4 vCPUs, summing to 2.1 min.", "VASP, rVV10 relaxation, 16 runs (spin-polarised): from 2.2 min (3 atoms, 375 k-points, 5 steps) to 44 min (12 atoms, 576 k-points, 3 steps) on 16 vCPUs, summing to 2.9 h.", "VASP, rVV10 single point with band energies (12 atoms, 576 k-points, bands at 174 k-points, spin-polarised): 25 min on 16 vCPUs (AMD EPYC).", "Together these used 62 vCPU-hours."]}}